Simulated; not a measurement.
{"formula": "C7H6N6O6", "space_group": "P-1", "property": "spin–orbit splittings at the band edges", "method": {"name": "r²SCAN with spin–orbit coupling", "program": "dft", "known_error": "In our tests on 11 semiconductors with no atom heavier than tellurium, r²SCAN's split-off energies were typically 5% under the measured ones (in Carrier and Wei, arXiv:cond-mat/0403409), while its gaps are usually too narrow, and its spin splittings have had only one test against measurement (Sakano et al., arXiv:1205.3005)."}, "notes": ["The bands, and so the gap, were made self-consistent with spin–orbit coupling, with no atom moved.", "The crystal has an inversion, which with time reversal keeps every level twofold, so no band's spins are split.", "Coordinates of k are in the reciprocal axes of the conventional cell."], "caution": "The crystal's structure or ground state is in some doubt; see the notes after the results.", "structure": {"cell": {"a": 7.445, "b": 7.6, "c": 8.922, "alpha": 104.16, "beta": 94.47, "gamma": 100.8}, "sites": [["C", "2i", 0.0596, 0.2523, 0.0953], ["C", "2i", 0.0576, 0.7208, 0.2099], ["C", "2i", 0.12, 0.8303, 0.9739], ["C", "2i", 0.127, 0.3548, 0.8705], ["C", "2i", 0.1768, 0.8109, 0.1182], ["C", "2i", 0.1837, 0.3483, 0.0184], ["C", "2i", 0.2361, 0.798, 0.4573], ["H", "2i", 0.1785, 0.0467, 0.4466], ["H", "2i", 0.2176, 0.9003, 0.9123], ["H", "2i", 0.3238, 0.4105, 0.0732], ["H", "2i", 0.3097, 0.5753, 0.5109], ["H", "2i", 0.3535, 0.0613, 0.5891], ["H", "2i", 0.4194, 0.7877, 0.637], ["O", "2i", 0.0143, 0.1333, 0.3048], ["O", "2i", 0.2659, 0.3739, 0.6517], ["O", "2i", 0.272, 0.3274, 0.3128], ["O", "2i", 0.3786, 0.5816, 0.8685], ["O", "2i", 0.4524, 0.7779, 0.2303], ["O", "2i", 0.449, 0.0245, 0.1499], ["N", "2i", 0.1016, 0.6934, 0.3462], ["N", "2i", 0.1192, 0.2382, 0.2472], ["N", "2i", 0.2662, 0.4429, 0.7905], ["N", "2i", 0.2725, 0.9842, 0.4893], ["N", "2i", 0.3287, 0.7152, 0.5421], ["N", "2i", 0.372, 0.876, 0.1705]], "relaxed_in": "r²SCAN+rVV10", "starting_structure": "a measured one from the Crystallography Open Database"}, "values": {"r²SCAN_gap_without_the_coupling_eV": 1.9, "r²SCAN_gap_with_the_coupling_eV": 1.9, "valence_top_at": "near k = (−0.5, 0.21, 0.37)", "conduction_bottom_at": "near k = (0, 0.17, 0.42)", "valence_spin_splitting_meV": 0, "valence_spin_splitting_coefficient_α_eV_Å": 0, "conduction_spin_splitting_meV": 0, "conduction_spin_splitting_coefficient_α_eV_Å": 0}, "ground_state": {"method": "r²SCAN+rVV10", "program": "dft", "energy_above_hull_meV_per_atom": 537, "magnetic_order": "none"}, "notes_on_the_results": {"notes": ["Without the coupling, neither edge is a threefold level that lies clear of the other bands, so no split-off energy is given.", "The remaining notes are on the crystal's structure and ground state.", "In our tests on crystals of molecules, so narrow a gap in r²SCAN+rVV10 was typically 25 to 40% narrower than HSE06's, which may itself be too narrow."]}, "run_times": {"this_property": ["r²SCAN single point, 2 runs (50 atoms): 8 s (18 k-points) and 18 s (96 k-points) on 16 vCPUs (AMD EPYC).", "r²SCAN single point with band energies, 2 runs (50 atoms, 18 k-points): 13 s (bands at 106 k-points) and 52 s (bands at 62 k-points) on 16 vCPUs.", "r²SCAN+SOC single point with band energies (50 atoms, 18 k-points, with a search for the band edges over many further k-points): 36 s on 16 vCPUs (Intel Xeon).", "Together these used 34 vCPU-minutes."]}}